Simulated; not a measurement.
{"formula": "Zr6CoBi2", "space_group": "P-62m", "property": "electric field gradients and quadrupole couplings", "method": {"name": "r²SCAN", "program": "dft", "known_error": "In our tests on 74 crystals, 83 quadrupole couplings of various elements lay typically 10% from the measured ones, and within 25% four times in five, though small ones can be far off."}, "notes": ["The gradients are for atoms at rest. Vzz is the tensor's principal value of largest size. A coupling is the size of eQVzz/h, for the isotope's tabulated quadrupole moment Q (Stone, IAEA, INDC(NDS)-0833, 2021, and for Bi arXiv:2503.19488). A site's number counts its element's sites in the structure's order. The gradients are calculated with harder PAW data than usual, which can change the gradients at elements other than Bi by about a tenth.", "Spin–orbit coupling is left out, which can move the gradients at and beside Bi. In our tests it moved some heavy elements' by next to nothing, and Bi's in Bi₂Se₃ by over half."], "caution": "Some of these results are doubtful; see the notes after them.", "values": {"sites": {"Zr1": {"Vzz_1e21_V_per_m2": 6.36, "asymmetry": 0.55, "isotope": "91Zr", "quadrupole_coupling_size_MHz": 27.1, "highest_NQR_line_MHz": 7.72}, "Zr2": {"Vzz_1e21_V_per_m2": -5.51, "asymmetry": 0.1, "isotope": "91Zr", "quadrupole_coupling_size_MHz": 23.4, "highest_NQR_line_MHz": 7.02}, "Co": {"Vzz_1e21_V_per_m2": 8.12, "asymmetry": 0.0, "isotope": "59Co", "quadrupole_coupling_size_MHz": 82.5, "highest_NQR_line_MHz": 17.7}, "Bi": {"Vzz_1e21_V_per_m2": 2.35, "asymmetry": 0.0, "Vzz_axis": "along c", "isotope": "209Bi", "quadrupole_coupling_size_MHz": 23.9, "highest_NQR_line_MHz": 3.99}}}, "structure": {"cell": {"a": 7.912, "c": 3.661}, "sites": [["Zr", "3f", 0.3941, 0, 0], ["Zr", "3g", 0.7654, 0, 0.5], ["Co", "1a", 0, 0, 0], ["Bi", "2d", "1/3", "2/3", 0.5]], "relaxed_in": "r²SCAN", "starting_structure": "a calculated one from the Materials Project"}, "ground_state": {"method": "r²SCAN", "program": "dft", "energy_above_hull_meV_per_atom": 0, "magnetic_order": "none"}, "notes_on_the_results": {"notes": ["By Löwdin's projections, Bi's p orbital along the axis of Vzz holds 1.22 electrons, and the two across it 1.26 each on average. These counts move charge from anions to cations, so they compare only between sites with like neighbours, and to about 0.03 electron. In our tests an imbalance of under 0.2 electron followed the gradient poorly.", "At Zr1, Zr2 and Co, a coarser mesh of k-points may change the gradient by up to a quarter, or by 0.04 × 10²¹ V/m² where it is small."]}, "run_times": {"this_property": ["r²SCAN single point with electric field gradients (9 atoms, 2,662 k-points, 800 eV cutoff): 37 s on 16 vCPUs (AMD EPYC).", "r²SCAN single point with electric field gradients (9 atoms, 1,088 k-points, 800 eV cutoff): 2.1 min on 4 vCPUs (AMD EPYC).", "r²SCAN single point (9 atoms, 686 k-points): 55 s on 4 vCPUs (AMD EPYC).", "Together these used 22 vCPU-minutes."]}}